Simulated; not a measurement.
{"material": "amorphous La₅₄Y₂₄Al₂₂ oxynitride with 39% N", "nominal_atomic_percent": {"Al": 9.76, "La": 23.94, "N": 21.71, "O": 33.95, "Y": 10.64}, "how_its_cells_were_made": "The learned potential PET-MAD-S 1.6 cooled 6 melts of about 97 atoms (starting temperature 3600 to 4300 K) at 80 to 96 K/ps, with its pressure corrected to DFT's, to 45% of their starting temperature, and then to 300 K in a few ps. VASP, in r²SCAN+rVV10 without spin, then relaxed each glass's atoms and volume at 0 K. Springs kept the hot anions from pairing. So fast a quench leaves more disorder than a real glass has, and the composition may really crystallise or unmix.", "cell": "Number 4 of 6. One cell's values scatter about the glass's.", "atoms_in_the_cell": {"Al": 10, "La": 23, "N": 21, "O": 33, "Y": 10}, "structure": {"method": "A learned potential's quench, last relaxed in r²SCAN+rVV10 by our DFT code.", "cubic_cell_side_angstrom": 11.663, "positions_angstrom": {"Al": [[5.4, 4.79, 4.1], [1.35, 1.15, 5.13], [6.03, 2.28, 1.72], [8.32, 6.03, 0.61], [7.01, 10.15, 11.26], [9.36, 6.88, 6.9], [7.22, 4.13, 11.03], [2.54, 1.41, 7.89], [10.28, 10.54, 1.06], [2.59, 6.58, 9.82]], "La": [[8.36, 3.99, 3.01], [10.4, 1.09, 3.25], [2.32, 3.4, 10.8], [2.91, 2.31, 2.6], [9.85, 3.3, 8.9], [4.72, 2.02, 5.65], [5.67, 1.95, 9.33], [2.74, 4.5, 7.18], [10.36, 7.42, 2.64], [1.47, 9.99, 3.48], [0.74, 7.77, 6.48], [4.43, 10.35, 5.46], [8.44, 1.47, 0.08], [11.23, 4.81, 0.69], [5.73, 7.07, 9.6], [4.72, 5.19, 0.86], [0.9, 0.25, 11.1], [4.63, 7.11, 6.17], [11.2, 4.15, 5.18], [3.1, 9.96, 8.72], [2.36, 6.18, 3.23], [7.31, 9.37, 7.58], [9.68, 8.61, 10.32]], "N": [[10.62, 4.91, 3.04], [9.74, 5.03, 7.31], [3.63, 7.11, 1.4], [6.74, 5.88, 11.35], [0.04, 11.46, 5.2], [9.75, 7.63, 5.11], [7.42, 7.08, 6.89], [0.13, 3.9, 10.11], [8.81, 4.05, 0.4], [9.92, 6.82, 0.15], [7.77, 1.61, 2.12], [5.36, 3.62, 2.75], [1.82, 2.3, 6.48], [4.9, 9.03, 7.36], [10.4, 7.77, 8.18], [10.59, 10.02, 2.77], [6.26, 9.18, 4.27], [7.28, 8.94, 9.91], [1.78, 6.44, 8.16], [2.6, 1.39, 0.54], [6.01, 2.81, 11.57]], "O": [[2.77, 8.47, 4.82], [6.15, 0.38, 5.13], [2.29, 4.31, 1.5], [8.68, 10.54, 0.22], [8.01, 6.44, 2.37], [3.96, 0.39, 7.45], [11.45, 9.83, 11.59], [6.6, 2.45, 7.01], [1.41, 5.64, 5.4], [6.07, 9.92, 1.11], [2.85, 0.42, 4.45], [9.34, 2.63, 4.77], [5.08, 6.5, 3.78], [0.76, 2.21, 3.8], [1.01, 7.84, 2.4], [10.6, 0.66, 0.87], [1.38, 0.52, 8.84], [9.17, 10.75, 6.91], [1.18, 6.73, 10.9], [1.24, 9.75, 7.46], [3.45, 2.65, 8.82], [3.54, 8.01, 10.07], [5.14, 5.48, 7.73], [3.3, 9.94, 2.04], [5.06, 0.87, 2.26], [6.98, 4.92, 4.91], [4.14, 4.35, 5.25], [6.2, 11.66, 10.68], [8.66, 11.59, 4.3], [9.96, 1.51, 7.62], [3.66, 5.26, 10.3], [2.67, 10.4, 11.01], [7.45, 3.68, 9.32]], "Y": [[11.48, 6.08, 9.22], [2.13, 8.42, 0.41], [8.31, 1.17, 6.1], [9.85, 9.95, 4.93], [4.25, 11.37, 0.58], [6.85, 11.29, 3.15], [4.98, 8.48, 2.43], [7.47, 7.21, 4.51], [7.2, 4.74, 7.16], [11.36, 11.45, 7.39]]}}, "density": {"method": "The volume that VASP's r²SCAN+rVV10 gave after the learned potential's quench.", "known_error": "It was 4% from the measured density (root mean square) in 45 oxide glasses and dense films.", "g_per_cm3": 5.42}, "thermal_conductivity": {"method": "Calculated by the harmonic theory of Allen and Feldman, in r²SCAN+rVV10 without spin, by our plane-wave PAW DFT code. That relaxed the cell's atoms again at its volume, to 0.003 eV/Å, and found its force constants by perturbation theory, at 500 eV and Γ. They were interpolated to 4×4×4 wavevectors, with the long-ranged forces of the Born charges. A mode's diffusivity sums its couplings to the others by the heat flux, and we gave that sum's delta function a Gaussian's standard deviation of 0.96 meV, which is four spacings of the lower half of the modes. The modes have Bose–Einstein statistics, and the structure is frozen at every temperature. Anharmonicity, the long free paths of sound waves, any electrons' heat and a film's interfaces are left out.", "known_error": "It usually reads low, and it failed its check on films. For about 55 bulk oxide glasses at room temperature, it gave a median 0.8 of the measured value, and 0.65 to 1.1 for eight in ten. About a quarter of those were measured as diffusivities, which we multiplied by our own heat capacities. For 19 oxide and nitride films the median was 0.8 too, but that range was 0.5 to 1.6, and it predicted the changes between one laboratory's films no better than assuming none. In–Zn and In–Ga–Zn oxides read 0.45 to 0.75, and no oxide of Hf or Zr could be checked. Other temperatures are nearly unchecked, and the cold values can be much lower still, as Si₃N₄'s was at 100 K.", "at_300_k_w_per_m_k": 0.705, "along_x_y_and_z_at_300_k_w_per_m_k": [0.701, 0.687, 0.726], "by_temperature_w_per_m_k": {"100 K": 0.394, "150 K": 0.521, "200 K": 0.607, "250 K": 0.665, "300 K": 0.705, "400 K": 0.752, "500 K": 0.777, "600 K": 0.792}}, "dielectric_response": {"method": "Perturbation theory in r²SCAN+rVV10 by our DFT code, on a shifted 2×2×2 mesh, with the ions' part from the harmonic modes at Γ. One soft mode can dominate that part in a cell.", "known_error": "These weren't themselves checked against measurements. In 356 oxide cells both constants were a median 2% above those of a method in VASP, whose static constant erred by about 25% against measured oxides. That one was 1.6 to 1.8 times too high for five of nine films with much La or Zr, and only 0.4 to 0.6 of the four highest measured constants, those of Nb₂O₅, SrTa₂O₆, LaLuO₃ and a bismuth borate.", "electronic_dielectric_constant": 5.02, "static_dielectric_constant": 23.3, "mean_born_charges_e": {"Al": 2.43, "La": 3.9, "N": -3.13, "O": -2.57, "Y": 3.65}}, "run_times": ["r²SCAN+rVV10 relaxation, perturbation theory with a field and Allen–Feldman sums in our DFT code (97 atoms): 595 s on 16 vCPUs (AMD EPYC)."]}